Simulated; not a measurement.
{"formula": "Ba3Sr3As2P4", "space_group": "P-62m", "property": "surface energy and band edges", "of": {"face": "(1 0 -1 0)", "termination": "Ba, with 2 P at 0.25 Å beneath it as cut"}, "method": {"name": "r²SCAN+rVV10 on a slab, with HSE06 for the band edges that are marked so", "program": "dft", "known_error": "In our tests on ten faces, ionisation energies were on average 0.4 eV off in HSE06 and 0.8 in r²SCAN, and up to 1.1 and 1.7 too low (MgO), and seven faces' affinities 0.3 and 0.4 eV off on average, and up to 0.9 and 1.2; the surface energy is untested."}, "notes": ["The band edges are the crystal's own, and leave out the face's states in the gap.", "The cut breaks 7.6 Ba–P (3.32 Å) and 7.6 Sr–P (3.07 Å) bonds per nm², for the two new faces together.", "The slab is bare and stoichiometric. A learned potential (PET-OMat) chose its cut and starting positions, from which r²SCAN+rVV10 relaxed it, with its middle held. A reconstruction may have been missed."], "caution": "The crystal's structure or ground state is in some doubt; see the notes after the results.", "values": {"surface_energy_J_per_m2": 0.93, "ionisation_energy_eV": 2.68, "electron_affinity_eV": 1.95, "ionisation_energy_hse06_eV": 2.85, "electron_affinity_hse06_eV": 1.71, "gap_at_face_eV": 0.32, "filled_surface_states_above_valence_top_eV": 0.42, "tensile_surface_stress_averaged_over_directions_N_per_m": -0.2, "outer_atoms_move_out_from_slab_middle_A": {"Ba": 0.01}}, "structure": {"cell": {"a": 8.29, "c": 6.335}, "sites": [["Ba", "3f", 0.368, 0, 0], ["Sr", "3g", 0.6878, 0, 0.5], ["As", "2e", 0, 0, 0.1983], ["P", "4h", "1/3", "2/3", 0.3199]], "relaxed_in": "r²SCAN+rVV10", "starting_structure": "a calculated one from the Open Quantum Materials Database", "slab": {"atoms": 36, "thickness_A": 21.5, "surface_cell": {"a": 6.34, "b": 8.29, "gamma": 90.0}}}, "ground_state": {"method": "r²SCAN+rVV10", "program": "dft", "energy_above_hull_meV_per_atom": 11, "magnetic_order": "none"}, "notes_on_the_results": {"notes": ["The remaining notes are on the crystal's structure and ground state.", "At its size, the gap in r²SCAN+rVV10 is typically 20 to 40% too narrow, by our tests, and can be under half the real one."]}, "run_times": {"this_property": ["The learned potential PET-OMat, first guess at the structure, which DFT may not use (12 atoms): 7 s on 4 vCPUs (Intel Xeon).", "The learned potential PET-OMat, screening and relaxations of candidate slabs, 3 runs (at most 128 atoms): from 59 s (1 face) to 4.5 min (12 faces) on 16 vCPUs (AMD EPYC), summing to 7.0 min.", "r²SCAN+rVV10 single point, 26 runs: from 15 s (24 atoms, 54 k-points) to 14 min (120 atoms, 24 k-points, cell with vacuum) on 16 vCPUs, summing to 75 min.", "r²SCAN+rVV10 single point, 4 runs: from 29 s (24 atoms, 6 k-points, cell with vacuum) to 45 s (12 atoms, 96 k-points) on 4 vCPUs (Intel Xeon), summing to 2.3 min.", "r²SCAN+rVV10 relaxation in a fixed cell, 12 runs (cell with vacuum): from 29 s (24 atoms, 12 k-points, 5 steps) to 7.9 min (72 atoms, 6 k-points, 14 steps) on 16 vCPUs (Intel Xeon), summing to 33 min.", "r²SCAN+rVV10 single point with band energies, 3 runs (cell with vacuum): from 52 s (36 atoms, 20 k-points, bands at 16 k-points) to 12 min (120 atoms, 6 k-points, bands at 14 k-points) on 16 vCPUs (Intel Xeon), summing to 14 min.", "r²SCAN+rVV10 single point with band energies (12 atoms, 80 k-points, bands at 1 k-point): 15 s on 4 vCPUs (Intel Xeon).", "HSE06 single point with band energies (12 atoms, 80 k-points, bands at 1 k-point): 51 s on 16 vCPUs (Intel Xeon).", "HSE06 single point, 5 runs (cell with vacuum): from 57 s (24 atoms, 6 k-points) to 12 min (72 atoms, 4 k-points) on 16 vCPUs (Intel Xeon), summing to 24 min.", "Together these used 41 vCPU-hours.", "These runs were for 5 cuts of its faces together."]}}